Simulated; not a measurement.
{"formula": "MoFe2B4", "space_group": "Immm", "property": "vacancy", "of": {"defect": "B vacancy", "site": ["B", "4i", 0, 0, 0.4273], "charge": 0}, "method": {"name": "r²SCAN supercell, relaxed in a fixed cell", "program": "dft", "known_error": "In 25 pure metals the vacancy's energy was 0.3 eV from the measured one on average and up to 1.1 eV off; no alloy or metallic compound was checked, and of magnetic compounds only two oxides, whose O vacancies were 0.3 and 0.9 eV too high."}, "notes": ["It is in an antiferromagnetic supercell of 98 atoms that repeats every 9.1 Å.", "In the compound the chemical potential of B is at most its element's, and wherever it is lower, the vacancy costs less by as much.", "An element's sites are numbered in the order in which the structure lists them.", "The remaining notes are on the crystal's structure and ground state.", "r²SCAN puts the magnetic metals Cr, Fe and Co too low in energy beside many of their compounds, so one that has been made can seem unstable, most of all where that element is among its competing phases.", "r²SCAN can give a metal moments that are too large, or that the real one lacks, and can choose the wrong order."], "caution": "The crystal's structure or ground state is in some doubt; see the notes after the results.", "values": {"formation_energy_with_its_atom_put_in_its_element_eV": 0.65, "the_same_with_no_atom_moved_eV": 0.81, "element_as": "α-rhombohedral B (space group R-3m)", "change_of_net_moment_muB": 0.6}, "structure": {"cell": {"a": 2.968, "b": 3.103, "c": 12.72}, "sites": [["Mo", "2a", 0, 0, 0], ["Fe", "4j", 0.5, 0, 0.1842], ["B", "4i", 0, 0, 0.4273], ["B", "4j", 0.5, 0, 0.3504]], "relaxed_in": "r²SCAN", "starting_structure": "a calculated one from the Materials Project"}, "ground_state": {"method": "r²SCAN", "program": "dft", "energy_above_hull_meV_per_atom": 30, "magnetic_order": "antiferromagnetic"}, "notes_on_the_results": {"notes": ["Of the sites that DFT relaxed, the cheapest is B1.", "Relaxing moves the nearest atoms: 3 B by 0.02 Å inwards on average; 2 Fe by 0.06 Å inwards.", "A learned potential (PET-OMat) gave DFT its first guesses, and found no other low minimum by pushing the atoms around this vacancy. Also relaxed: B2, 0.53 eV higher (its largest move is Fe's 0.09 Å). That comparison is only on the relaxation's coarser k-points.", "The remaining notes are on the crystal's structure and ground state.", "In its magnetic order, a distortion strains the crystal by up to 0.2%, which is averaged out in the structure that is given."]}, "run_times": {"this_property": ["The learned potential PET-OMat, relaxations of a supercell with a vacancy (97 atoms, 2 defect positions): 49 s on 16 vCPUs (AMD EPYC).", "r²SCAN relaxation in a fixed cell, 3 runs (3×3×3 k-mesh, spin-polarised): from 2.0 min (97 atoms, 5 steps) to 3.2 min (98 atoms, 4 steps) on 16 vCPUs, summing to 7.4 min.", "r²SCAN single point, 5 runs (spin-polarised): from 9 s (14 atoms, 189 k-points) to 22 min (97 atoms, 210 k-points) on 16 vCPUs, summing to 30 min.", "Together these used 10 vCPU-hours.", "Its runs, timed or not, include those on the perfect crystal, but not any shared ones behind its element's energy."]}}